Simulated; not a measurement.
{"series": "recombinative desorption, as the reaction changes (crystal: Si; face: (110); cover of the other sites: H; site: two top atoms that face each other across a trough)", "what_changes": "the reaction", "about": "These values are gathered from the members' own records, and the series may have further members that aren't given here. A pair of members is compared in the methods that have both. The methods disagree on it if two put it in opposite orders, each by more than any stated margin, and it's otherwise too close to tell if one is within that margin. Signs are counted likewise. A percentage is null where the mean size is within the margin. Agreement between methods doesn't show that they're right.", "quantities": [{"quantity": "the barrier from the lowest earlier minimum on the surface to the saddle, in eV", "methods_and_checks": [{"for": ["Br* + H* → HBr(g), at two top atoms that face each other across a trough (Si–Br and Si–H)", "Cl* + H* → HCl(g), at two top atoms that face each other across a trough (Si–Cl and Si–H)", "H* + H* → H₂(g), at two top atoms that face each other across a trough (Si–H and Si–H)", "I* + H* → HI(g), at two top atoms that face each other across a trough (Si–I and Si–H)"], "about": "Plane-wave PAW DFT on slabs in the DFT code, with no zero-point terms. A learned potential proposed the structures, r²SCAN+rVV10 converged them, and any other method is a single point on those. This sort of step missed our check against measurements. Against 6 measured barriers to the desorption of H₂ from Si, Ge and diamond, and of HCl and HBr from Ge, with zero-point terms added and the lowest of our mechanisms for each, r²SCAN+rVV10 was off by 0.33 eV on average (15% of their mean size), and too high in 4. On the same structures the error was 0.34 eV (15%) in HSE06-D3(BJ), 0.43 eV (19%) in rev-vdW-DF2, 0.49 eV (21%) in RPBE. Of 8 differences over 0.3 eV between those cases, r²SCAN+rVV10 had the right sign in 8, and was off by 0.63 eV (39%) on average. Most of the references rest on desorption peaks with an assumed prefactor, and are uncertain by about 15%. The largest misses, on diamond, are each for one mechanism. RPBE has no dispersion term, so can put a state that dispersion binds, as it does a large adsorbed molecule, far too high. The methods' agreement is therefore also counted without it."}, {"for": ["CH₃* + H* → CH₄(g), at two top atoms that face each other across a trough (Si–CH₃ and Si–H)", "F* + H* → HF(g), at two top atoms that face each other across a trough (Si–F and Si–H)"], "about": "Plane-wave PAW DFT on slabs in the DFT code, with no zero-point terms. A learned potential proposed the structures, r²SCAN+rVV10 converged them, and any other method is a single point on those. This sort of step missed our check against measurements. Against 6 measured barriers to the desorption of H₂ from Si, Ge and diamond, and of HCl and HBr from Ge, with zero-point terms added and the lowest of our mechanisms for each, r²SCAN+rVV10 was off by 0.33 eV on average (15% of their mean size), and too high in 4. On the same structures the error was 0.34 eV (15%) in HSE06-D3(BJ), 0.43 eV (19%) in rev-vdW-DF2, 0.49 eV (21%) in RPBE. Of 8 differences over 0.3 eV between those cases, r²SCAN+rVV10 had the right sign in 8, and was off by 0.63 eV (39%) on average. Most of the references rest on desorption peaks with an assumed prefactor, and are uncertain by about 15%. The largest misses, on diamond, are each for one mechanism. RPBE has no dispersion term, so can put a state that dispersion binds, as it does a large adsorbed molecule, far too high. The methods' agreement is therefore also counted without it. A value “on a cluster” is a hybrid's on the slab, corrected to the named method on a cluster that is cut from it, and so isn't independent of that hybrid's."}], "members": [{"member": "Br* + H* → HBr(g), at two top atoms that face each other across a trough (Si–Br and Si–H)", "note": "The path rises with no saddle."}, {"member": "CH₃* + H* → CH₄(g), at two top atoms that face each other across a trough (Si–CH₃ and Si–H)", "r²SCAN+rVV10": 2.96, "CCSD(T) on a cluster": 3.31, "HSE06-D3(BJ)": 2.97, "rev-vdW-DF2": 2.77, "RPBE": 2.8, "ωB97M-V on a cluster": 3.26}, {"member": "Cl* + H* → HCl(g), at two top atoms that face each other across a trough (Si–Cl and Si–H)", "r²SCAN+rVV10": 2.96, "HSE06-D3(BJ)": 2.96, "rev-vdW-DF2": 2.76, "RPBE": 2.71}, {"member": "F* + H* → HF(g), at two top atoms that face each other across a trough (Si–F and Si–H)", "note": "The path rises with no saddle."}, {"member": "H* + H* → H₂(g), at two top atoms that face each other across a trough (Si–H and Si–H)", "r²SCAN+rVV10": 2.37, "HSE06-D3(BJ)": 2.35, "rev-vdW-DF2": 2.3, "RPBE": 2.29}, {"member": "I* + H* → HI(g), at two top atoms that face each other across a trough (Si–I and Si–H)", "note": "The path rises with no saddle."}], "agreement": {"margin": 0.03, "all methods but CCSD(T) on a cluster and RPBE and ωB97M-V on a cluster": {"on_each_member's_sign": {"agree": 3, "disagree": 0}, "on_each_pair's_order": {"agree": 2, "disagree": 0, "too_close_to_tell": 1}}, "all methods": {"on_each_member's_sign": {"agree": 3, "disagree": 0}, "on_each_pair's_order": {"agree": 2, "disagree": 0, "too_close_to_tell": 1}}, "HSE06-D3(BJ) against r²SCAN+rVV10": {"on_each_member's_sign": {"agree": 3, "disagree": 0}, "on_each_pair's_order": {"agree": 2, "disagree": 0, "too_close_to_tell": 1}, "mean_difference": -0.00333, "mean_absolute_difference_as_percent_of_the_mean_size": 0.4, "mean_absolute_difference_in_changes_between_members_as_percent_of_their_mean_size": 5.1}, "rev-vdW-DF2 against r²SCAN+rVV10": {"on_each_member's_sign": {"agree": 3, "disagree": 0}, "on_each_pair's_order": {"agree": 2, "disagree": 0, "too_close_to_tell": 1}, "mean_difference": -0.153, "mean_absolute_difference_as_percent_of_the_mean_size": 5.5, "mean_absolute_difference_in_changes_between_members_as_percent_of_their_mean_size": 22.0}, "RPBE against r²SCAN+rVV10": {"on_each_member's_sign": {"agree": 3, "disagree": 0}, "on_each_pair's_order": {"agree": 2, "disagree": 0, "too_close_to_tell": 1}, "mean_difference": -0.163, "mean_absolute_difference_as_percent_of_the_mean_size": 5.9, "mean_absolute_difference_in_changes_between_members_as_percent_of_their_mean_size": 28.8}}}, {"quantity": "the largest rise on the whole way from the reactants to the products, any desorption included, in eV", "methods_and_checks": [{"for": ["Br* + H* → HBr(g), at two top atoms that face each other across a trough (Si–Br and Si–H)", "Cl* + H* → HCl(g), at two top atoms that face each other across a trough (Si–Cl and Si–H)", "H* + H* → H₂(g), at two top atoms that face each other across a trough (Si–H and Si–H)", "I* + H* → HI(g), at two top atoms that face each other across a trough (Si–I and Si–H)"], "about": "Plane-wave PAW DFT on slabs in the DFT code, with no zero-point terms. A learned potential proposed the structures, r²SCAN+rVV10 converged them, and any other method is a single point on those. This sort of step missed our check against measurements. Against 6 measured barriers to the desorption of H₂ from Si, Ge and diamond, and of HCl and HBr from Ge, with zero-point terms added and the lowest of our mechanisms for each, r²SCAN+rVV10 was off by 0.33 eV on average (15% of their mean size), and too high in 4. On the same structures the error was 0.34 eV (15%) in HSE06-D3(BJ), 0.43 eV (19%) in rev-vdW-DF2, 0.49 eV (21%) in RPBE. Of 8 differences over 0.3 eV between those cases, r²SCAN+rVV10 had the right sign in 8, and was off by 0.63 eV (39%) on average. Most of the references rest on desorption peaks with an assumed prefactor, and are uncertain by about 15%. The largest misses, on diamond, are each for one mechanism. RPBE has no dispersion term, so can put a state that dispersion binds, as it does a large adsorbed molecule, far too high. The methods' agreement is therefore also counted without it."}, {"for": ["CH₃* + H* → CH₄(g), at two top atoms that face each other across a trough (Si–CH₃ and Si–H)", "F* + H* → HF(g), at two top atoms that face each other across a trough (Si–F and Si–H)"], "about": "Plane-wave PAW DFT on slabs in the DFT code, with no zero-point terms. A learned potential proposed the structures, r²SCAN+rVV10 converged them, and any other method is a single point on those. This sort of step missed our check against measurements. Against 6 measured barriers to the desorption of H₂ from Si, Ge and diamond, and of HCl and HBr from Ge, with zero-point terms added and the lowest of our mechanisms for each, r²SCAN+rVV10 was off by 0.33 eV on average (15% of their mean size), and too high in 4. On the same structures the error was 0.34 eV (15%) in HSE06-D3(BJ), 0.43 eV (19%) in rev-vdW-DF2, 0.49 eV (21%) in RPBE. Of 8 differences over 0.3 eV between those cases, r²SCAN+rVV10 had the right sign in 8, and was off by 0.63 eV (39%) on average. Most of the references rest on desorption peaks with an assumed prefactor, and are uncertain by about 15%. The largest misses, on diamond, are each for one mechanism. RPBE has no dispersion term, so can put a state that dispersion binds, as it does a large adsorbed molecule, far too high. The methods' agreement is therefore also counted without it. A value “on a cluster” is a hybrid's on the slab, corrected to the named method on a cluster that is cut from it, and so isn't independent of that hybrid's."}], "members": [{"member": "Br* + H* → HBr(g), at two top atoms that face each other across a trough (Si–Br and Si–H)", "note": "No saddle was found.", "r²SCAN+rVV10": 3.17, "HSE06-D3(BJ)": 3.24, "rev-vdW-DF2": 3.11, "RPBE": 2.62}, {"member": "CH₃* + H* → CH₄(g), at two top atoms that face each other across a trough (Si–CH₃ and Si–H)", "r²SCAN+rVV10": 2.96, "CCSD(T) on a cluster": 3.31, "HSE06-D3(BJ)": 2.97, "rev-vdW-DF2": 2.77, "RPBE": 2.8, "ωB97M-V on a cluster": 3.26}, {"member": "Cl* + H* → HCl(g), at two top atoms that face each other across a trough (Si–Cl and Si–H)", "r²SCAN+rVV10": 3.12, "HSE06-D3(BJ)": 3.13, "rev-vdW-DF2": 3.07, "RPBE": 2.71}, {"member": "F* + H* → HF(g), at two top atoms that face each other across a trough (Si–F and Si–H)", "note": "No saddle was found. Its own record lists a doubt.", "r²SCAN+rVV10": 3.31, "HSE06-D3(BJ)": 3.17, "rev-vdW-DF2": 3.22, "RPBE": 3.03}, {"member": "H* + H* → H₂(g), at two top atoms that face each other across a trough (Si–H and Si–H)", "r²SCAN+rVV10": 2.37, "HSE06-D3(BJ)": 2.35, "rev-vdW-DF2": 2.3, "RPBE": 2.29}, {"member": "I* + H* → HI(g), at two top atoms that face each other across a trough (Si–I and Si–H)", "note": "No saddle was found.", "r²SCAN+rVV10": 3.17, "HSE06-D3(BJ)": 3.32, "rev-vdW-DF2": 3.11, "RPBE": 2.57}], "agreement": {"margin": 0.03, "all methods but RPBE and CCSD(T) on a cluster and ωB97M-V on a cluster": {"on_each_member's_sign": {"agree": 6, "disagree": 0}, "on_each_pair's_order": {"agree": 12, "disagree": 2, "too_close_to_tell": 1}}, "all methods": {"on_each_member's_sign": {"agree": 6, "disagree": 0}, "on_each_pair's_order": {"agree": 7, "disagree": 8}}, "HSE06-D3(BJ) against r²SCAN+rVV10": {"on_each_member's_sign": {"agree": 6, "disagree": 0}, "on_each_pair's_order": {"agree": 12, "disagree": 2, "too_close_to_tell": 1}, "mean_difference": 0.0133, "mean_absolute_difference_as_percent_of_the_mean_size": 2.2, "mean_absolute_difference_in_changes_between_members_as_percent_of_their_mean_size": 32.0}, "rev-vdW-DF2 against r²SCAN+rVV10": {"on_each_member's_sign": {"agree": 6, "disagree": 0}, "on_each_pair's_order": {"agree": 14, "disagree": 0, "too_close_to_tell": 1}, "mean_difference": -0.0867, "mean_absolute_difference_as_percent_of_the_mean_size": 2.9, "mean_absolute_difference_in_changes_between_members_as_percent_of_their_mean_size": 14.9}, "RPBE against r²SCAN+rVV10": {"on_each_member's_sign": {"agree": 6, "disagree": 0}, "on_each_pair's_order": {"agree": 9, "disagree": 5, "too_close_to_tell": 1}, "mean_difference": -0.347, "mean_absolute_difference_as_percent_of_the_mean_size": 11.5, "mean_absolute_difference_in_changes_between_members_as_percent_of_their_mean_size": 72.5}}}, {"quantity": "the reaction energy, in eV", "methods_and_checks": [{"for": ["Br* + H* → HBr(g), at two top atoms that face each other across a trough (Si–Br and Si–H)", "Cl* + H* → HCl(g), at two top atoms that face each other across a trough (Si–Cl and Si–H)", "H* + H* → H₂(g), at two top atoms that face each other across a trough (Si–H and Si–H)", "I* + H* → HI(g), at two top atoms that face each other across a trough (Si–I and Si–H)"], "about": "Plane-wave PAW DFT on slabs in the DFT code, with no zero-point terms. A learned potential proposed the structures, r²SCAN+rVV10 converged them, and any other method is a single point on those. This sort of step missed our check against measurements. Against 6 measured barriers to the desorption of H₂ from Si, Ge and diamond, and of HCl and HBr from Ge, with zero-point terms added and the lowest of our mechanisms for each, r²SCAN+rVV10 was off by 0.33 eV on average (15% of their mean size), and too high in 4. On the same structures the error was 0.34 eV (15%) in HSE06-D3(BJ), 0.43 eV (19%) in rev-vdW-DF2, 0.49 eV (21%) in RPBE. Of 8 differences over 0.3 eV between those cases, r²SCAN+rVV10 had the right sign in 8, and was off by 0.63 eV (39%) on average. Most of the references rest on desorption peaks with an assumed prefactor, and are uncertain by about 15%. The largest misses, on diamond, are each for one mechanism. RPBE has no dispersion term, so can put a state that dispersion binds, as it does a large adsorbed molecule, far too high. The methods' agreement is therefore also counted without it."}, {"for": ["CH₃* + H* → CH₄(g), at two top atoms that face each other across a trough (Si–CH₃ and Si–H)", "F* + H* → HF(g), at two top atoms that face each other across a trough (Si–F and Si–H)"], "about": "Plane-wave PAW DFT on slabs in the DFT code, with no zero-point terms. A learned potential proposed the structures, r²SCAN+rVV10 converged them, and any other method is a single point on those. This sort of step missed our check against measurements. Against 6 measured barriers to the desorption of H₂ from Si, Ge and diamond, and of HCl and HBr from Ge, with zero-point terms added and the lowest of our mechanisms for each, r²SCAN+rVV10 was off by 0.33 eV on average (15% of their mean size), and too high in 4. On the same structures the error was 0.34 eV (15%) in HSE06-D3(BJ), 0.43 eV (19%) in rev-vdW-DF2, 0.49 eV (21%) in RPBE. Of 8 differences over 0.3 eV between those cases, r²SCAN+rVV10 had the right sign in 8, and was off by 0.63 eV (39%) on average. Most of the references rest on desorption peaks with an assumed prefactor, and are uncertain by about 15%. The largest misses, on diamond, are each for one mechanism. RPBE has no dispersion term, so can put a state that dispersion binds, as it does a large adsorbed molecule, far too high. The methods' agreement is therefore also counted without it. A value “on a cluster” is a hybrid's on the slab, corrected to the named method on a cluster that is cut from it, and so isn't independent of that hybrid's."}], "members": [{"member": "Br* + H* → HBr(g), at two top atoms that face each other across a trough (Si–Br and Si–H)", "r²SCAN+rVV10": 3.17, "HSE06-D3(BJ)": 3.24, "rev-vdW-DF2": 3.11, "RPBE": 2.62}, {"member": "CH₃* + H* → CH₄(g), at two top atoms that face each other across a trough (Si–CH₃ and Si–H)", "r²SCAN+rVV10": 1.96, "HSE06-D3(BJ)": 2.0, "rev-vdW-DF2": 1.95, "RPBE": 1.48}, {"member": "Cl* + H* → HCl(g), at two top atoms that face each other across a trough (Si–Cl and Si–H)", "r²SCAN+rVV10": 3.12, "HSE06-D3(BJ)": 3.13, "rev-vdW-DF2": 3.07, "RPBE": 2.61}, {"member": "F* + H* → HF(g), at two top atoms that face each other across a trough (Si–F and Si–H)", "note": "Its own record lists a doubt.", "r²SCAN+rVV10": 3.31, "HSE06-D3(BJ)": 3.15, "rev-vdW-DF2": 3.22, "RPBE": 2.89}, {"member": "H* + H* → H₂(g), at two top atoms that face each other across a trough (Si–H and Si–H)", "r²SCAN+rVV10": 2.28, "HSE06-D3(BJ)": 2.32, "rev-vdW-DF2": 2.23, "RPBE": 2.05}, {"member": "I* + H* → HI(g), at two top atoms that face each other across a trough (Si–I and Si–H)", "r²SCAN+rVV10": 3.17, "HSE06-D3(BJ)": 3.32, "rev-vdW-DF2": 3.11, "RPBE": 2.57}], "agreement": {"margin": 0.03, "all methods but RPBE": {"on_each_member's_sign": {"agree": 6, "disagree": 0}, "on_each_pair's_order": {"agree": 11, "disagree": 2, "too_close_to_tell": 2}}, "all methods": {"on_each_member's_sign": {"agree": 6, "disagree": 0}, "on_each_pair's_order": {"agree": 9, "disagree": 4, "too_close_to_tell": 2}}, "HSE06-D3(BJ) against r²SCAN+rVV10": {"on_each_member's_sign": {"agree": 6, "disagree": 0}, "on_each_pair's_order": {"agree": 11, "disagree": 2, "too_close_to_tell": 2}, "mean_difference": 0.025, "mean_absolute_difference_as_percent_of_the_mean_size": 2.8, "mean_absolute_difference_in_changes_between_members_as_percent_of_their_mean_size": 18.3}, "rev-vdW-DF2 against r²SCAN+rVV10": {"on_each_member's_sign": {"agree": 6, "disagree": 0}, "on_each_pair's_order": {"agree": 14, "disagree": 0, "too_close_to_tell": 1}, "mean_difference": -0.0533, "mean_absolute_difference_as_percent_of_the_mean_size": 1.9, "mean_absolute_difference_in_changes_between_members_as_percent_of_their_mean_size": 4.6}, "RPBE against r²SCAN+rVV10": {"on_each_member's_sign": {"agree": 6, "disagree": 0}, "on_each_pair's_order": {"agree": 12, "disagree": 1, "too_close_to_tell": 2}, "mean_difference": -0.465, "mean_absolute_difference_as_percent_of_the_mean_size": 16.4, "mean_absolute_difference_in_changes_between_members_as_percent_of_their_mean_size": 24.0}}}]}